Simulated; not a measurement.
{"formula": "Ni4Rh2Zn", "space_group": "C2/m", "property": "band gap", "method": {"name": "HSE06, without phonons or spin–orbit coupling", "program": "dft", "known_error": "In our tests HSE06 closed several narrow gaps, of up to 0.3 eV, and an optical one of 0.75 eV. A zero can also be false where the real crystal has a lower symmetry."}, "notes": ["The remaining notes are on the crystal's structure and ground state.", "r²SCAN can give a metal moments that are too large, or that the real one lacks, and can choose the wrong order."], "caution": "The crystal's structure or ground state is in some doubt; see the notes after the results.", "structure": {"cell": {"a": 8.137, "b": 3.606, "c": 5.75, "beta": 97.76}, "sites": [["Ni", "4i", 0.1439, 0, 0.4302], ["Ni", "4i", 0.2867, 0, 0.8516], ["Rh", "4i", 0.423, 0, 0.2845], ["Zn", "2a", 0, 0, 0]], "relaxed_in": "r²SCAN", "starting_structure": "a calculated one from the Alexandria database"}, "values": {"band_gap_eV": 0.0}, "ground_state": {"method": "r²SCAN", "program": "dft", "energy_above_hull_meV_per_atom": 54, "band_gap_eV": 0.0, "magnetic_order": "ferromagnetic"}, "notes_on_the_results": {"notes": ["Neither spin has a gap at the Fermi level in HSE06.", "The remaining notes are on the crystal's structure and ground state.", "The ground state leaves out spin–orbit coupling, which is strong on Rh, and can change or remove the moments, and with them the order and any gap."]}, "run_times": {"this_property": ["HSE06 single point with band energies (7 atoms, 240 k-points, bands at 15 k-points, spin-polarised): 96 s on 16 vCPUs (AMD EPYC).", "HSE06 single point (7 atoms, 240 k-points, spin-polarised): 44 s on 16 vCPUs (AMD EPYC).", "Together these used 37 vCPU-minutes."]}}